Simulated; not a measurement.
{"formula": "MnPd6Au", "space_group": "P4/mmm", "property": "orbital make-up of the electronic states", "method": {"name": "r²SCAN, with Löwdin's projections of the states", "program": "our DFT code", "known_error": "In our tests on 61 crystals, our DFT code and VASP agreed within 0.05 eV on a centre and 1 point on a share nine times in ten, but another choice of orbitals often changes a share by 10 to 60% of itself, and typically moves a centre by 0.1 eV, or by 0.3 for an early metal's d and 0.7 for a metal's p."}, "notes": ["Our DFT code projects the states on free atoms' orbitals, made orthogonal by Löwdin's method, and our own script averages over energy, so counts and shares are approximate.", "A shell's centre is the mean energy of the middle 80% of its filled states, over all its element's atoms, and its marks are the means around their 10% and 90% points. Its count includes its share of the bonds, so a formally empty shell has one too.", "Energies are from the Fermi level, and states are counted down to −12 eV. A shell may have gaps between its marks, so its centre is a mean and needn't be a level. Weight in a distant band can pull a mark far out, and the centre too.", "Densities of states are of both spins, and are converged to about 5%, except beside narrow peaks and in dips. Those at the Fermi level are averaged over about 0.1 eV, so beside a steep edge they take in its tail.", "The rest of the states lies in shells that aren't named, such as most elements' outer s, or in no orbital, as between the atoms. Most metals' empty p shells aren't projected on, so their neighbours' counts and shares take in part of that weight.", "These states are calculated without spin–orbit coupling, which would split Au 5d.", "The remaining notes are on the crystal's structure and ground state.", "r²SCAN can give a metal moments that are too large, or that the real one lacks, and can choose the wrong order."], "structure": {"cell": {"a": 3.922, "c": 7.91}, "sites": [["Mn", "1a", 0, 0, 0], ["Pd", "1c", 0.5, 0.5, 0], ["Pd", "1d", 0.5, 0.5, 0.5], ["Pd", "4i", 0, 0.5, 0.2429], ["Au", "1b", 0, 0, 0.5]], "relaxed_in": "r²SCAN", "starting_structure": "a calculated one from the Alexandria database"}, "values": {"filled_shells": {"Mn 3d": {"electrons_per_atom": 5.4, "centre_eV": -2.85, "lower_mark_eV": -4.6, "upper_mark_eV": -1.0}, "Pd 4d": {"electrons_per_atom": 9.3, "centre_eV": -2.49, "lower_mark_eV": -4.7, "upper_mark_eV": -0.6}, "Au 5d": {"electrons_per_atom": 9.7, "centre_eV": -4.08, "lower_mark_eV": -5.4, "upper_mark_eV": -1.3}}, "states_at_the_fermi_level_per_eV_per_atom": 0.88, "mean_states_per_eV_per_atom_in_ranges_from_the_fermi_level": {"−1.5 to 0 eV": 1.68, "−0.3 to 0 eV": 1.07, "0 to 0.3 eV": 0.7, "0 to 1.5 eV": 0.36}, "shares_at_the_fermi_level_percent": {"Pd 4d": 82, "Au 5d": 3, "Mn 3d": 2, "the rest": 13}, "states_at_the_fermi_level_per_eV_per_atom_of_its_element": {"Mn 3d": 0.15, "Pd 4d": 0.95, "Au 5d": 0.2}}, "ground_state": {"method": "r²SCAN", "program": "our DFT code", "energy_above_hull_meV_per_atom": 4, "magnetic_order": "antiferromagnetic"}, "notes_on_the_results": {"notes": ["Within 1.5 eV of the Fermi level the density of states, per eV and atom and averaged over about 0.1 eV, is highest (2.17) at −0.80 eV. Within 1.5 eV of the Fermi level it is lowest (0.20) at +0.55 eV."]}, "run_times": {"this_property": ["Our DFT code, r²SCAN single point with density of states (16 atoms, 243 k-points, 1,445-point k-mesh for the density of states, spin-polarised): 56 s on 16 vCPUs (AMD EPYC)."]}}